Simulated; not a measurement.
{"formula": "BaMnZnP", "space_group": "P4/nmm", "property": "relaxed structure and formation energy", "method": {"name": "r²SCAN+rVV10", "program": "dft"}, "notes": ["A learned potential took the relaxation's first steps, and DFT finished it. No distortion of lower symmetry was looked for, except any that an order of spins or orbitals brings, so the crystal may be unstable against one.", "The hull is built from a list of measured and predicted phases of these elements, in the same method. Most of those were relaxed by a learned potential and then loosely by DFT, which in a few left the potential's cell as it was.", "In our tests the cohesive energies of 22 transition metals missed by 0.4 eV per atom on average, and a compound carries its elements' errors in proportion.", "The states at the Fermi level are averaged over about 0.1 eV.", "Our list of phases has no other structure of this formula, so none was compared.", "r²SCAN+rVV10 can give a metal moments that are too large, or that the real one lacks, and can choose the wrong order."], "structure": {"origin_choice": 2, "cell": {"a": 3.974, "c": 12.067}, "sites": [["Ba", "2c", 0.25, 0.25, 0.2574], ["Mn", "2a", 0.75, 0.25, 0], ["Zn", "2b", 0.75, 0.25, 0.5], ["P", "2c", 0.25, 0.25, 0.8841]], "relaxed_in": "r²SCAN+rVV10", "before_relaxation": {"source": "a calculated one from the Alexandria database", "space_group": "P4/nmm", "origin_choice": 2, "cell": {"a": 3.788, "c": 12.596}, "sites": [["Ba", "2c", 0.25, 0.25, 0.2432], ["Mn", "2a", 0.75, 0.25, 0], ["Zn", "2b", 0.75, 0.25, 0.5], ["P", "2c", 0.25, 0.25, 0.8966]]}}, "values": {"formation_energy_eV_per_atom": -0.65, "energy_above_hull_meV_per_atom": 129, "cohesive_energy_eV_per_atom": 3.38, "band_gap_eV": 0.0, "states_at_fermi_level_per_eV_per_atom": 0.44, "unenhanced_sommerfeld_coefficient_mJ_per_K2_per_mol_of_atoms": 1.03, "density_g_per_cm3": 5.03, "volume_Å3_per_atom": 23.82, "magnetic_order": "antiferromagnetic", "kind_of_order_is_decided_in_this_method": true, "net_moment_μB_per_formula_unit": 0.0, "dimensions_of_bonding": 3, "is_polar": false, "nearest_neighbours_Å": {"Mn–P": 2.43, "Zn–Zn": 2.81, "Ba–P": 3.29}, "neighbours": {"Ba": "4 P at 3.29 Å and 4 Zn at 3.54 Å", "Mn": "4 P at 2.43 Å and 4 Mn at 2.81 Å [MnP₄ tetrahedron]", "Zn": "4 Zn at 2.81 Å and 4 Ba at 3.54 Å", "P": "4 Mn at 2.43 Å and 4 Ba at 3.29 Å [PMn₄Ba₄ square antiprism]"}, "shortest_distances_of_other_pairs_Å": {"Ba–Mn": 3.69, "Ba–Ba": 3.97}, "lowest_mixture_of_other_formulas": [{"formula": "BaMn2P2", "space_group": "I4/mmm", "share_of_atoms": 0.409, "formation_energy_eV_per_atom": -1.059, "structure_is_from": "the Materials Project"}, {"formula": "BaZn5", "space_group": "Cmcm", "share_of_atoms": 0.231, "formation_energy_eV_per_atom": -0.259, "structure_is_from": "the Materials Project"}, {"formula": "Ba3P2", "space_group": "I-42d", "share_of_atoms": 0.216, "formation_energy_eV_per_atom": -1.259, "structure_is_from": "the Materials Project"}, {"formula": "Mn3Zn2", "space_group": "P4/mmm", "share_of_atoms": 0.144, "formation_energy_eV_per_atom": -0.1, "structure_is_from": "our own calculations"}], "energy_above_that_mixture_meV_per_atom": 129}, "notes_on_the_results": {"notes": ["Through its 4 P, Ba shares edges with 4 Ba and 4 Mn, and corners with 4 Ba (Ba–P–Ba 117°) and 8 Mn. Through its 4 P, Mn shares edges with 4 Ba and 4 Mn, and corners with 8 Ba and 4 Mn (Mn–P–Mn 110°). That count leaves out Zn.", "The formation energy is relative to bcc Ba, antiferromagnetic δ-Mn (lower in r²SCAN+rVV10 than its usual form), hcp Zn and black P (measured enthalpies usually start from red P or else from white P, which lies higher)."], "on_the_method": {"known_error": "On compounds with a large volume per atom in our tests, it missed measured formation enthalpies by 0.06 eV per atom and volumes by 1.7% on average. Its competing phases and elements may have used any of our builds. Put on one zero, their energies agreed within 0.13 meV per atom in nine of ten, but about one magnetic run in fifty ended in another state."}}, "run_times": {"relaxation_and_ground_state": ["The learned potential PET-OMat, first guess at the structure, which DFT may not use (8 atoms): 7 s on 4 vCPUs (AMD EPYC).", "r²SCAN+rVV10 single point, 12 runs (8 atoms): from 9 s (256 k-points, light settings) to 19 s (200 k-points, spin-polarised, light settings) on 4 vCPUs (AMD EPYC), summing to 2.8 min.", "r²SCAN+rVV10 single point, 19 runs (spin-polarised): from 7 s (16 atoms, 128 k-points, light settings) to 24 s (32 atoms, 100 k-points, light settings) on 16 vCPUs (AMD EPYC), summing to 3.8 min.", "r²SCAN+rVV10 relaxation, 7 runs (spin-polarised): from 12 s (8 atoms, 196 k-points, 6 steps) to 54 s (32 atoms, 60 k-points, 7 steps) on 16 vCPUs (AMD EPYC), summing to 2.8 min.", "r²SCAN+rVV10 single point with band energies (8 atoms, 486 k-points, bands at 126 k-points, spin-polarised): 21 s on 16 vCPUs (AMD EPYC).", "Together these used 2.0 vCPU-hours."]}}